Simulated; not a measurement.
{"material": "amorphous SiO₂/largely crystalline HfO₂ with an oxide layer of 75% Ca and 25% Nb", "family": "dipole layers between amorphous silica and largely crystalline hafnia", "design": {"dopant": "Nb", "codopant": "Ca", "share": 75}, "added_cations_1e14_per_cm2": {"Ca": 5.44, "Nb": 1.81}, "method": "Learned potentials made this structure. NEP89 quenched the two films, and PET-MAD relaxed them, and then, with every mass set to 25 u, melted the middle of the stack at 5000 K, held it at 3200 K for 4.5 ps, cooled it to 1400 K in 9 ps and then to 100 K, and relaxed it. r²SCAN at 500 eV (PAW, Γ point, dipole correction) then relaxed it for up to 12 steps, towards 0.12 eV/Å. Atoms tagged 0 stayed where the potentials put them, and those tagged 2 moved as one body. The undoped stacks' and crystalline oxides' values were calculated beforehand in the DFT code, with the same PAW files. A threshold shift is the vacuum step of a blank, which is the same stack with a layer of HfO₂, less this stack's.", "check_against_measurements": "This method missed its check: for six elements, differences between mean shifts were 0.32 V off, where 0.25 was allowed and predicting no change gives 0.44. That supports a large change's direction, and not its size. The other quantities are unchecked. No measured shift was compared for Ca. No measured shift was compared for Nb.", "limits": "There is no silicon channel, gate metal or fixed charge, and the layer was put at the interface by hand. The potentials have no explicit long-range electrostatics. PET-MAD's energies favour large dipoles more than r²SCAN's do, so it probably exaggerates differences between layers. The slab's free faces can set its gap. The melt's height is fixed by an assumed volume for each oxide, which the added thickness mostly repeats.", "note": "This is one small glass. Its step scatters from glass to glass by 0.6 to 1.2 V, depending on the layer, so only the mean of many is a prediction. A state's shares are as the DFT code divides it among the atoms, and another division would give other shares.", "zero_of_the_shifts": "The blank only adds HfO₂ to HfO₂, which should shift nothing, yet its vacuum step lies 0.26 ± 0.05 V from that of the stack with no layer, for an unknown cause. So the zero of these shifts is unsure by about that much, and those from the blank were mostly more negative than the measured ones.", "threshold_shift_of_all_cells_V": {"mean": -0.777, "standard_error": 0.077, "cells": 128, "mean_from_the_stack_with_no_layer": -0.513}, "r2SCAN": {"vacuum_step_hafnia_less_silica_eV": -1.577, "slab_gap_eV": 3.794, "highest_filled_state_shares": {"O": 0.95, "Si": 0.02, "Hf": 0.01, "Ca": 0.01, "Nb": 0.0}, "lowest_empty_state_shares": {"O": 0.32, "Si": 0.02, "Hf": 0.01, "Ca": 0.01, "Nb": 0.64}, "threshold_shift_V": 0.032, "largest_force_left_eV_per_angstrom": 0.102, "dopants": {"Ca": {"effective_coordination_number": 4.92, "oxygen_bond_angstrom": 2.34, "share_of_its_oxygens_on_Si": 0.48, "share_of_its_oxygens_on_Hf": 0.56}, "Nb": {"effective_coordination_number": 4.24, "oxygen_bond_angstrom": 1.894, "share_of_its_oxygens_on_Si": 0.33, "share_of_its_oxygens_on_Hf": 0.33}}, "Si_O_Si_bridges": 41, "oxygens_on_one_Si": 14, "O_O_bonds": 0}, "structure_from_the_learned_potentials": {"cell_angstrom": [10.5, 10.5, 29.0], "elements": "O Si Si Si O O O Si O O O O O O O Si O O Si Si O O Si O O Si O O Si O Si O Si O Si O O O Si O O O O O Si Si O O O Si O O O O Si O O Si O O O O O Si O Si O Si Si Si O O O O O Hf O Hf O O Hf Hf Hf Hf Hf O O O Hf O O O O Hf O Hf O O O O O O O O O O O O O Hf O Hf Hf O Hf Hf O O O O Hf Hf O O O Hf O O Hf O Hf Hf Hf O O O Hf O O O O Hf O O O O O O Ca O O Nb Ca O Ca Ca O Ca O O Nb O Ca", "tags": "1110101001101010110001001000111010000111111011110110101010000101001110101111211111112121212222212212122212221221222111112111222111222211221221211111111111111111111", "positions_angstrom": [[0.469, 7.41, 13.236], [6.19, 8.744, 10.426], [0.573, 6.759, 11.741], [6.634, 8.382, 7.487], [7.337, 8.665, 11.578], [3.826, 2.789, 8.802], [5.66, 8.386, 13.596], [9.465, 2.589, 8.255], [0.504, 2.255, 7.791], [9.606, 6.839, 10.972], [1.231, 7.747, 10.584], [0.215, 10.23, 7.748], [5.572, 7.182, 10.284], [9.564, 5.928, 6.068], [5.313, 10.048, 10.942], [0.152, 10.073, 6.113], [1.934, 3.054, 13.333], [7.01, 1.556, 11.757], [8.408, 1.641, 5.818], [4.251, 2.934, 7.262], [5.741, 6.997, 7.489], [3.195, 7.061, 13.888], [5.97, 5.375, 7.41], [7.142, 5.053, 6.346], [6.873, 5.215, 11.397], [5.689, 0.572, 6.08], [8.088, 7.968, 6.944], [10.138, 7.206, 8.378], [9.984, 0.488, 10.418], [10.11, 3.282, 12.105], [5.802, 5.524, 10.233], [8.391, 1.663, 7.453], [3.695, 3.241, 10.335], [6.766, 9.087, 8.929], [2.854, 0.858, 6.126], [1.548, 0.157, 5.454], [4.211, 0.313, 5.41], [1.072, 0.686, 9.968], [10.225, 7.918, 9.848], [5.13, 3.226, 14.868], [4.407, 4.722, 10.55], [7.796, 6.861, 13.404], [1.246, 5.33, 12.045], [4.683, 4.481, 6.963], [7.244, 8.403, 13.165], [4.795, 7.146, 14.237], [7.878, 4.3, 13.612], [9.3, 1.837, 9.708], [3.076, 2.492, 6.201], [5.624, 1.716, 14.628], [2.126, 3.33, 10.747], [6.43, 4.784, 8.846], [9.638, 9.426, 9.962], [9.149, 4.119, 7.858], [6.998, 5.463, 12.978], [2.651, 0.53, 7.736], [5.465, 5.763, 13.564], [9.586, 7.378, 6.844], [9.504, 0.503, 5.42], [8.792, 3.213, 5.419], [6.974, 1.133, 5.229], [4.462, 2.105, 11.188], [6.045, 9.573, 6.574], [5.499, 0.991, 11.769], [5.433, 1.809, 7.117], [8.686, 4.574, 6.364], [9.692, 0.614, 11.964], [9.144, 10.258, 15.013], [1.164, 3.674, 12.051], [1.196, 0.878, 8.37], [0.041, 9.365, 15.003], [10.424, 8.464, 5.947], [8.487, 2.458, 20.105], [5.185, 0.952, 16.039], [1.541, 2.611, 20.054], [8.166, 6.588, 18.297], [10.249, 1.195, 21.955], [3.391, 3.722, 19.568], [4.958, 8.216, 20.068], [6.491, 5.74, 19.242], [5.07, 1.766, 17.902], [10.146, 3.602, 19.657], [10.241, 9.034, 19.59], [6.793, 9.114, 19.632], [6.749, 4.974, 23.344], [3.018, 5.557, 19.071], [5.0, 8.926, 23.708], [5.068, 2.526, 20.13], [5.0, 7.558, 22.238], [0.676, 4.694, 18.186], [3.245, 3.723, 21.758], [6.749, 6.442, 21.949], [10.252, 3.723, 21.761], [10.248, 4.972, 23.347], [3.247, 1.194, 21.953], [8.529, 0.973, 18.145], [4.996, 3.676, 23.709], [1.502, 8.922, 23.71], [8.073, 5.82, 16.503], [10.248, 6.442, 21.954], [3.555, 0.092, 18.324], [1.501, 3.676, 23.721], [1.498, 0.865, 23.77], [8.499, 0.869, 23.769], [2.712, 9.552, 14.94], [8.495, 6.12, 23.768], [6.756, 3.721, 21.761], [5.0, 0.867, 23.762], [1.494, 7.691, 20.009], [5.0, 2.308, 22.237], [6.756, 8.971, 21.755], [8.602, 2.124, 12.88], [1.498, 7.557, 22.235], [1.498, 6.119, 23.768], [8.5, 7.559, 22.236], [1.509, 6.617, 18.132], [7.17, 2.579, 17.811], [10.208, 2.318, 18.096], [1.433, 1.687, 16.29], [1.52, 10.252, 19.964], [10.249, 10.219, 23.341], [1.565, 1.067, 18.402], [10.468, 10.317, 18.037], [5.095, 3.897, 18.193], [3.251, 6.443, 21.953], [6.751, 10.222, 23.34], [10.251, 8.972, 21.754], [8.57, 10.244, 19.719], [6.816, 3.834, 19.526], [8.45, 7.8, 20.134], [1.498, 2.31, 22.244], [8.501, 2.312, 22.242], [3.248, 10.219, 23.34], [8.504, 3.677, 23.719], [8.102, 9.4, 14.061], [10.006, 3.936, 15.507], [3.248, 4.971, 23.345], [6.753, 1.193, 21.95], [6.321, 0.308, 18.632], [5.001, 6.119, 23.771], [8.502, 8.926, 23.711], [3.14, 9.024, 19.612], [3.248, 8.971, 21.753], [3.05, 7.963, 17.877], [8.405, 0.014, 16.421], [10.125, 7.444, 18.241], [7.232, 1.812, 14.481], [2.294, 4.584, 16.02], [9.523, 6.033, 14.842], [1.152, 7.007, 16.066], [4.94, 7.182, 15.815], [0.933, 3.521, 16.536], [1.427, 0.98, 14.178], [3.048, 2.518, 18.032], [4.483, 9.324, 16.446], [7.371, 3.768, 15.801], [8.722, 4.887, 19.342], [3.468, 4.465, 14.136], [5.02, 0.862, 13.353], [9.652, 1.173, 14.388], [1.579, 8.138, 14.691], [6.798, 8.064, 17.973], [4.872, 6.332, 17.897]]}, "structure_after_r2SCAN": {"cell_angstrom": [10.5, 10.5, 29.0], "elements": "O Si Si Si O O O Si O O O O O O O Si O O Si Si O O Si O O Si O O Si O Si O Si O Si O O O Si O O O O O Si Si O O O Si O O O O Si O O Si O O O O O Si O Si O Si Si Si O O O O O Hf O Hf O O Hf Hf Hf Hf Hf O O O Hf O O O O Hf O Hf O O O O O O O O O O O O O Hf O Hf Hf O Hf Hf O O O O Hf Hf O O O Hf O O Hf O Hf Hf Hf O O O Hf O O O O Hf O O O O O O Ca O O Nb Ca O Ca Ca O Ca O O Nb O Ca", "tags": "1110101001101010110001001000111010000111111011110110101010000101001110101111211111112121212222212212122212221221222111112111222111222211221221211111111111111111111", "positions_angstrom": [[0.729, 7.384, 13.179], [6.278, 8.693, 10.447], [0.727, 6.724, 11.69], [6.634, 8.382, 7.487], [7.477, 8.606, 11.549], [3.826, 2.789, 8.802], [5.91, 8.281, 13.632], [9.465, 2.589, 8.255], [0.504, 2.255, 7.791], [9.728, 6.816, 10.992], [1.34, 7.705, 10.502], [0.215, 10.23, 7.748], [5.667, 7.128, 10.338], [9.564, 5.928, 6.068], [5.401, 9.968, 11.01], [0.152, 10.073, 6.113], [2.107, 3.053, 13.388], [7.11, 1.51, 11.754], [8.408, 1.641, 5.818], [4.251, 2.934, 7.262], [5.741, 6.997, 7.489], [3.452, 6.937, 13.871], [5.97, 5.375, 7.41], [7.142, 5.053, 6.346], [7.037, 5.135, 11.356], [5.689, 0.572, 6.08], [8.088, 7.968, 6.944], [10.138, 7.206, 8.378], [10.006, 0.447, 10.385], [10.283, 3.16, 12.129], [5.889, 5.476, 10.27], [8.391, 1.663, 7.453], [3.8, 3.183, 10.354], [6.766, 9.087, 8.929], [2.854, 0.858, 6.126], [1.548, 0.157, 5.454], [4.211, 0.313, 5.41], [1.093, 0.671, 9.962], [10.302, 7.888, 9.841], [5.354, 3.114, 14.934], [4.519, 4.651, 10.627], [8.025, 6.758, 13.346], [1.323, 5.269, 12.007], [4.683, 4.481, 6.963], [7.478, 8.306, 13.133], [5.047, 7.016, 14.223], [8.097, 4.202, 13.592], [9.316, 1.811, 9.703], [3.076, 2.492, 6.201], [5.818, 1.604, 14.639], [2.247, 3.246, 10.79], [6.43, 4.784, 8.846], [9.695, 9.38, 9.934], [9.149, 4.119, 7.858], [7.22, 5.362, 12.936], [2.651, 0.53, 7.736], [5.699, 5.64, 13.537], [9.586, 7.378, 6.844], [9.504, 0.503, 5.42], [8.792, 3.213, 5.419], [6.974, 1.133, 5.229], [4.568, 2.017, 11.158], [6.045, 9.573, 6.574], [5.611, 0.934, 11.776], [5.433, 1.809, 7.117], [8.686, 4.574, 6.364], [9.708, 0.5, 11.928], [9.42, 10.154, 14.956], [1.313, 3.614, 12.09], [1.196, 0.878, 8.37], [0.338, 9.311, 14.948], [10.424, 8.464, 5.947], [8.834, 2.228, 20.074], [5.449, 0.788, 16.029], [1.883, 2.381, 20.029], [8.529, 6.373, 18.272], [10.603, 0.974, 21.926], [3.729, 3.527, 19.536], [5.304, 7.984, 20.032], [6.854, 5.538, 19.226], [5.408, 1.556, 17.915], [10.484, 3.386, 19.64], [10.593, 8.82, 19.553], [7.141, 8.892, 19.601], [7.103, 4.753, 23.314], [3.368, 5.358, 19.036], [5.354, 8.705, 23.678], [5.405, 2.3, 20.105], [5.354, 7.337, 22.208], [0.998, 4.505, 18.22], [3.598, 3.503, 21.728], [7.102, 6.221, 21.92], [10.606, 3.503, 21.731], [10.602, 4.752, 23.317], [3.601, 0.974, 21.923], [8.866, 0.776, 18.138], [5.35, 3.456, 23.679], [1.855, 8.702, 23.68], [8.395, 5.639, 16.468], [10.602, 6.222, 21.924], [3.909, -0.113, 18.324], [1.855, 3.455, 23.691], [1.852, 0.645, 23.741], [8.852, 0.648, 23.74], [3.004, 9.423, 14.943], [8.849, 5.9, 23.738], [7.11, 3.501, 21.731], [5.354, 0.646, 23.733], [1.849, 7.458, 19.971], [5.353, 2.087, 22.207], [7.11, 8.75, 21.725], [8.748, 2.023, 12.865], [1.852, 7.337, 22.205], [1.852, 5.898, 23.738], [8.853, 7.339, 22.206], [1.864, 6.4, 18.048], [7.494, 2.381, 17.794], [10.552, 2.134, 18.056], [1.758, 1.549, 16.254], [1.863, 10.028, 19.923], [10.603, 9.999, 23.311], [1.919, 0.86, 18.381], [10.798, 10.134, 18.017], [5.43, 3.707, 18.207], [3.604, 6.223, 21.924], [7.105, 10.002, 23.31], [10.605, 8.751, 21.724], [8.915, 10.016, 19.687], [7.161, 3.63, 19.512], [8.8, 7.576, 20.105], [1.852, 2.09, 22.214], [8.855, 2.091, 22.212], [3.602, 9.998, 23.31], [8.858, 3.457, 23.689], [8.372, 9.292, 14.01], [10.31, 3.795, 15.509], [3.602, 4.751, 23.315], [7.106, 0.973, 21.92], [6.672, 0.082, 18.594], [5.354, 5.899, 23.741], [8.856, 8.705, 23.681], [3.481, 8.793, 19.582], [3.602, 8.75, 21.723], [3.385, 7.771, 17.834], [8.714, -0.123, 16.386], [10.483, 7.236, 18.215], [7.424, 1.681, 14.464], [2.572, 4.521, 16.134], [9.78, 5.855, 14.756], [1.405, 6.887, 16.003], [5.21, 6.987, 15.798], [1.222, 3.36, 16.541], [1.691, 0.88, 14.156], [3.391, 2.31, 18.013], [4.801, 9.144, 16.427], [7.617, 3.619, 15.809], [9.056, 4.65, 19.292], [3.707, 4.374, 14.217], [5.137, 0.819, 13.363], [9.887, 1.083, 14.336], [1.851, 8.041, 14.655], [7.164, 7.851, 17.943], [5.23, 6.145, 17.894]]}, "run_times": ["melt and quench of 2 cells with the learned potential PET-MAD, 64 runs (163 atoms): 3,437 to 7,328 s each on 4 vCPUs (AMD EPYC).", "r²SCAN relaxation, 128 runs (163 atoms): 124 to 927 s each on 16 vCPUs (AMD EPYC, Intel Xeon).", "HSE06 single point, 4 runs (163 atoms): 582 to 1,084 s each on 16 vCPUs (AMD EPYC, Intel Xeon)."]}